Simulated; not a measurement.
{"formula": "TlCaVS4", "space_group": "P2_1/m", "property": "spin–orbit splittings at the band edges", "method": {"name": "r²SCAN with spin–orbit coupling", "program": "dft", "known_error": "In our tests on 11 semiconductors with no atom heavier than tellurium, r²SCAN's split-off energies were typically 5% under the measured ones (in Carrier and Wei, arXiv:cond-mat/0403409), while its gaps are usually too narrow, and its spin splittings have had only one test against measurement (Sakano et al., arXiv:1205.3005)."}, "notes": ["The bands, and so the gap, were made self-consistent with spin–orbit coupling, with no atom moved.", "The crystal has an inversion, which with time reversal keeps every level twofold, so no band's spins are split.", "Coordinates of k are in the reciprocal axes of the conventional cell.", "The remaining notes are on the crystal's structure and ground state.", "The gap in r²SCAN+rVV10 is typically 20 to 30% too narrow, by our tests."], "structure": {"cell": {"a": 6.504, "b": 6.562, "c": 8.555, "beta": 107.92}, "sites": [["Tl", "2e", 0.2289, 0.25, 0.4342], ["Ca", "2e", 0.2676, 0.25, 0.9509], ["V", "2e", 0.7106, 0.25, 0.8183], ["S", "2e", 0.9024, 0.25, 0.0697], ["S", "2e", 0.9074, 0.25, 0.6587], ["S", "4f", 0.5049, 0.0059, 0.2289]], "relaxed_in": "r²SCAN+rVV10", "starting_structure": "a calculated one from the Alexandria database"}, "values": {"r²SCAN_gap_without_the_coupling_eV": 1.58, "r²SCAN_gap_with_the_coupling_eV": 1.58, "valence_top_at": "near k = (0.25, 0, −0.08)", "conduction_bottom_at": "Γ", "valence_spin_splitting_meV": 0, "valence_spin_splitting_coefficient_α_eV_Å": 0, "conduction_spin_splitting_meV": 0, "conduction_spin_splitting_coefficient_α_eV_Å": 0}, "ground_state": {"method": "r²SCAN+rVV10", "program": "dft", "energy_above_hull_meV_per_atom": 37, "magnetic_order": "none"}, "notes_on_the_results": {"notes": ["Without the coupling, neither edge is a threefold level that lies clear of the other bands, so no split-off energy is given."]}, "run_times": {"this_property": ["r²SCAN single point (14 atoms, 30 k-points): 11 s on 4 vCPUs (Intel Xeon).", "r²SCAN single point (14 atoms, 120 k-points): 10 s on 16 vCPUs (Intel Xeon).", "r²SCAN single point with band energies (14 atoms, 30 k-points, bands at 76 k-points): 14 s on 16 vCPUs (Intel Xeon).", "r²SCAN single point with band energies (14 atoms, 30 k-points, bands at 25 k-points): 23 s on 4 vCPUs (Intel Xeon).", "r²SCAN+SOC single point with band energies (14 atoms, 30 k-points, with a search for the band edges over many further k-points): 19 s on 16 vCPUs (Intel Xeon).", "Together these used 14 vCPU-minutes."]}}